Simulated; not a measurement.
{"step": "Si3H8* → SiH3SiH2SiH2* + H*", "covered_by": "F*, 25 in the cell, or 16.3 a nm²", "face": "NbSi₂(10-12)", "about": "Part of a network of reactions for the thermal atomic layer deposition of NbSi2 on itself. The slab was cut from the crystal at rev-vdW-DF2's lattice (a = 4.810, c = 6.607 Å), and is 7.6 Å thick, with its lowest 52% of atoms held and Si outermost. In rev-vdW-DF2 it had the lowest surface energy, by only 1 to 3%, of 24 endings of 6 low-index faces that aren't polar, each in its smallest cell, at chemical potentials midway between those of the film's equilibria with its two neighbouring solids. In rev-vdW-DF2's tests of this slab with Cl, CO and an adatom, a finer k-mesh than the energies' moved an energy of adsorption by up to 0.006 eV (0.5%), a wider cell (where the site was the same) by 0.01 eV (1.0%), and more held layers by 0.03 eV (2.5%), where the percentages are of those energies' mean size.", "method": "Plane-wave PAW DFT in our DFT code. rev-vdW-DF2 made the structures and vibrations, from starts that learned potentials proposed, and r²SCAN+rVV10, optB88-vdW and RPBE are single points on those structures. optB88-vdW is close kin to rev-vdW-DF2, so their agreement shows little. RPBE has no dispersion, so it binds large fragments too weakly, to the slab and to each other. A star marks what is adsorbed. Energies are electronic, with no zero-point energy unless they say so. PET-MAD ran with D3 dispersion. The slab is Nb27Si60, with its lowest 45 atoms held, in a cell of 1.53 nm² by 27.5 Å, with a dipole correction. Its k-mesh is 2×2 shifted for structures and 3×3 shifted for energies, which are extrapolated from a Gaussian smearing of 0.2 eV. Each energy had a search for lower electronic states. rev-vdW-DF2's also tested for a magnet, and the other methods have spin only where it found one. In a bond or a structure the slab's atoms are marked (s) and the layer's (l), and z is from the slab's highest atom under the layer alone. Atoms count as bonded within 1.22 times the sum of their covalent radii plus 0.1 Å, and hollows of different stacking aren't told apart. Wavenumbers are with the slab held still, so by the reduced mass the stretch of a bond to one of its atoms is too low, by up to about half where that atom is much the lighter. The layer is held still too, so the stretch of a heavy atom's bond to one of its light atoms can be several times too low. The layer's copies are spectators, and whatever the equation names is added to them. Every structure has that same count, which stay whole on the slab but are arranged anew, and its energy is taken against the layer alone, as its own search arranged it, which needn't be the lowest way. What is added can squeeze the spectators into the rest of a small cell, which can cost more than on a wide face at this coverage. Only a metal atom that is added, bare or in a complex, may bond to spectators, and not if one of its ligands is their like. Any other bond to one counts as another species, and so as another step. Whether such a layer would form, or last at a process's temperature, isn't tested here. Each reactant and product is at its lowest found, in a cell of its own with the whole layer. But Si3H8* was sought by landing the free molecule, so a lower form may lie behind a barrier. A path may pass through such a form, and the values still count from the given one.", "the_layer_alone_in_rev-vdW-DF2": {"copies_by_their_bonds": {"F to 1 Si": 13, "F to 1 Nb and 1 Si": 10, "F to 2 Nb and 1 Si": 2}, "copies_under_a_slab_atom": 3, "it_rebuilds_the_face": "It moves atoms of the slab by up to about 1.6 Å."}, "search": "The learned potential PET-MAD began 18 scans and 40 guesses with the bonds half made, tried tops in 64 further arrangements of the spectators, and refined the lowest. Another search began from a low pose of Si3H8* that DFT had relaxed, and DFT also tried pulling that apart. DFT tried only the lowest few paths, and a lower one may exist. Moves between sites, of the spectators too, are taken to be faster than the step.", "known_errors": ["Against 15 barriers of small molecules on Ru, Rh, Ir and NiAl, derived from measurements (three are those of functionals that match molecular beams, one of them RPBE), the mean absolute error was 0.41 eV (46% of the mean size) in rev-vdW-DF2, 0.50 (55%) in r²SCAN+rVV10, 0.35 (39%) in optB88-vdW and 0.16 (18%) in RPBE. On average rev-vdW-DF2 put the 7 from the gas 0.56 eV (77%) too low, the 5 splittings on the surface 0.29 eV (31%) too low and the 3 recombinations 0.28 eV (22%) too high. In rev-vdW-DF2, 29 differences between them of over 0.2 eV (0.87 on average) were 58% off, and 86% had the right sign. So rev-vdW-DF2 missed our pass mark (0.2 eV and 25%, with differences under 50% off and 85% right in sign). RPBE met it. Trends between faces are barely tested. No measured case had a halogen, a precursor or a large ligand, or was on Mo or a silicide.", "That check is of clean faces. Among spectators only two values were checked, water's binding among O on Ru and CO's barrier to burning among O on Rh (with 0.44 of a layer, against the measured 0.5), and the mean absolute error was 0.18 eV (20% of the mean size) in rev-vdW-DF2, 0.33 (37%) in r²SCAN+rVV10, 0.18 (21%) in optB88-vdW and 0.27 (30%) in RPBE. These are too few for a pass.", "A lower arrangement may exist. A fragment that is no step's reactant has seldom had such a start.", "Of 161 random states and tops on covered faces, a search twice as long from another seed found one lower by over 0.1 eV for 29 (18%), by 1.12 eV at most, and only a higher one for 25. It found one for 1 of the 2 that had none.", "In 14 random cases with no spin in the narrower cells, VASP's r²SCAN+rVV10 gave the saddles' heights over their two ends within 0.008 eV of this program's on average (1.0% of their mean size), and 0.04 eV at worst."], "outcome": "The top is a saddle that was converged on DFT's forces, with a negative curvature along its mode. DFT relaxations from its two sides gave the structures before and after it. Those could stop at 0.05 eV/Å, so either may be a shelf and no true minimum.", "top_above_the_reactants_eV": {"covered": {"r²SCAN+rVV10": 1.98, "optB88-vdW": 2.18, "RPBE": 2.59}, "clean": {"rev-vdW-DF2": 0.03, "r²SCAN+rVV10": 0.04, "optB88-vdW": 0.05, "RPBE": 0.04}}, "top_above_the_free_molecule_eV": {"covered": {"r²SCAN+rVV10": 1.65, "optB88-vdW": 1.48, "RPBE": 3.06, "signs": "agree"}, "clean": {"rev-vdW-DF2": -1.5, "r²SCAN+rVV10": -1.55, "optB88-vdW": -1.07, "RPBE": -0.12}}, "top_above_the_products_eV": {"covered": {"r²SCAN+rVV10": 2.41, "optB88-vdW": 2.0, "RPBE": 3.12}, "clean": {"rev-vdW-DF2": 0.81, "r²SCAN+rVV10": 0.93, "optB88-vdW": 0.96, "RPBE": 0.83}}, "reaction_energy_eV": {"covered": {"rev-vdW-DF2": -0.03, "r²SCAN+rVV10": -0.43, "optB88-vdW": 0.18, "RPBE": -0.53, "range": "0.71 eV, 243% of their mean size (0.61 eV without RPBE)", "signs": "differ"}, "clean": {"rev-vdW-DF2": -0.78, "r²SCAN+rVV10": -0.89, "optB88-vdW": -0.91, "RPBE": -0.79}}, "rise_of_the_top_from_the_clean_face_eV": {"r²SCAN+rVV10": 3.2, "optB88-vdW": 2.55, "RPBE": 3.18, "signs": "agree"}, "rates": {"about": "By transition-state theory, at kT/h over the highest in free energy of the top and the two sides, with no tunnelling, diffusion or count of equivalent paths. Where two fragments meet, a constant is per site, and is to be multiplied by both coverages. The adsorbate's atoms vibrate harmonically on a rigid slab, with imaginary modes and those under 50 cm⁻¹ raised to that, which understates the entropy of what is loosely bound. They leave out the layer's own vibrations and the entropy of its arrangements.", "°C": [200, 300, 400], "forward": {"rev-vdW-DF2_zero_point_change_to_the_top_eV": -0.05, "rev-vdW-DF2_prefactor_over_the_top_at_300_°C_per_s": "6.0e+12", "log10_rate_constant_per_s": {"rev-vdW-DF2": [-9.8, -5.8, -3.0], "r²SCAN+rVV10": [-7.8, -4.2, -1.6], "optB88-vdW": [-9.9, -5.9, -3.1], "RPBE": [-14.3, -9.6, -6.2], "range": [6.5, 5.4, 4.6], "range_without_RPBE": [2.1, 1.7, 1.5]}}, "backward": {"rev-vdW-DF2_zero_point_change_to_the_top_eV": -0.05, "rev-vdW-DF2_prefactor_over_the_top_at_300_°C_per_s": "1.6e+13", "log10_rate_constant_per_s": {"rev-vdW-DF2": [-9.7, -5.7, -2.8], "r²SCAN+rVV10": [-12.0, -7.5, -4.4], "optB88-vdW": [-7.6, -3.9, -1.3], "RPBE": [-19.6, -13.8, -9.7], "range": [12.0, 9.9, 8.4], "range_without_RPBE": [4.4, 3.6, 3.1]}}, "from_the_gas": {"about": "Of an ideal gas that is trapped at every collision, and then either leaves or takes this step, on 15 sites a nm². It assumes a free way to where the path begins, which may be a ready hole in the layer, so the real chance may be orders of magnitude lower.", "collisions_per_site_and_s_at_10_Pa": [8400.0, 7600.0, 7000.0], "log10_chance_per_collision_if_the_way_in_is_free": {"rev-vdW-DF2": [-22.9, -19.6, -17.2], "r²SCAN+rVV10": [-22.2, -19.0, -16.7], "optB88-vdW": [-20.4, -17.5, -15.5], "RPBE": [-37.2, -31.4, -27.3], "range": [16.8, 13.9, 11.8], "range_without_RPBE": [2.5, 2.1, 1.7]}}}, "in_rev-vdW-DF2": {"apart": {"Si3H8*": "H to 1 Si", "H*": "H to 2 Nb", "SiH3SiH2SiH2*": "Si to 1 Si"}, "along_the_path": {"before": {"eV_against_the_top_on_the_structures_mesh": -0.96, "parting_Si8–H9_Å": 1.56, "bonded": "no bond to the slab"}, "top": {"eV_against_the_top_on_the_structures_mesh": 0.0, "parting_Si8–H9_Å": 2.12, "bonded": "Si to 1 Si; H to 1 Si"}, "after": {"eV_against_the_top_on_the_structures_mesh": -0.47, "parting_Si8–H9_Å": 3.13, "bonded": "Si to 1 Si; H to 1 Nb and 1 Si"}}, "at_the_top": {"bonds_to_the_slab_Å": {"Si8–Si(s)": [2.57], "H9–Si(s)": [1.55]}, "own_bonds_Å": {"Si1–H2": 1.49, "Si1–H3": 1.49, "Si1–H4": 1.49, "Si1–Si5": 2.35, "Si5–H6": 1.49, "Si5–H7": 1.49, "Si5–Si8": 2.35, "Si8–H10": 1.5, "Si8–H11": 1.48}, "bader_charge_e": -0.03, "bader_charges_e": {"Si1": 2.0, "Si5": 1.48, "Si8": 1.36}, "work_function_eV": {"the_layer_alone": 6.32, "with_it": 5.79}, "wavenumbers_cm-1": "535i 25 48 72 75 95 110 148 181 344 378 400 425 452 483 494 617 634 684 700 839 883 895 910 917 1817 2137 2153 2163 2166 2174 2192 2219", "to_the_nearest_spectators_Å": ["H9–F(l) 2.08", "H10–F(l) 2.53", "H7–F(l) 2.58"], "structure_Å": "Si1 0.00 0.00 4.62; H2 -1.38 -0.16 5.18; H3 0.91 0.48 5.70; H4 0.47 -1.32 4.11; Si5 -0.05 1.55 2.86; H6 -0.45 2.91 3.33; H7 1.25 1.58 2.14; Si8 -1.74 0.65 1.50; H9 -0.40 0.74 -0.13; H10 -3.08 1.29 1.71; H11 -1.80 -0.82 1.71; Si(s) -1.63 0.67 -1.06; F(l) 1.37 1.11 -1.16; F(l) -4.47 2.20 -0.20; F(l) 3.21 1.11 0.52"}}, "notes": ["Si3H8* is bound differently on the clean face (Si to 2 Nb and 1 Si (×2); H to 1 Nb (×4); Si to 1 Si), so the two faces' values are of unlike states.", "In RPBE the reactant lies above the free molecule at this structure, so barriers and rates from that state mean little there."], "doubts": ["Some of these results are doubtful; see the notes after them."], "notes_on_the_results": {"doubts": ["Si3H8*, with the layer, moves an atom of the slab by about 2.03 Å, so it doesn't simply lie on the face as that was cut.", "On PET-MAD 39 of 112 starts of Si3H8* broke up, so it may split where it reaches the slab, as most of those starts put it in a ready hole in the layer. Its state is only the lowest that stayed whole.", "In rev-vdW-DF2 2 of 5 starts of Si3H8* on the clean face didn't stay as they were. The lowest of those became SiH3SiH2* + SiH2* + H*, 0.49 eV below the given state, which may be short-lived.", "On PET-MAD 33 of 112 starts of Si3H8* on the clean face broke up, so it may split as it lands. Its state is only the lowest that stayed whole.", "H*, with the layer, moves an atom of the slab by about 1.56 Å, so it doesn't simply lie on the face as that was cut.", "In rev-vdW-DF2 1 of 6 starts of H* didn't stay as they were. The lowest of those moved an atom of the surface by 2.3 Å, 0.95 eV below the given state, which may be short-lived.", "SiH3SiH2SiH2*, with the layer, moves an atom of the slab by about 2.0 Å, so it doesn't simply lie on the face as that was cut.", "In rev-vdW-DF2 2 of 6 starts of SiH3SiH2SiH2* on the clean face didn't stay as they were. The lowest of those became SiH2SiH2* + SiH3*, 0.62 eV below the given state, which may be short-lived.", "The top, with the layer, moves an atom of the slab by about 1.49 Å, so it doesn't simply lie on the face as that was cut."]}, "run_times": ["a search for a fragment's layers with the learned potential PET-MAD (123 atoms): 4,929 s on 16 vCPUs (AMD EPYC).", "anneals by molecular dynamics, and relaxations with a learned potential, and not DFT (112 atoms): 161 s on one shared H100.", "relaxations with a learned potential, and not DFT (112 atoms): 2 s on one shared H100.", "rev-vdW-DF2 relaxation of a slab in our DFT code, 5 runs (112 atoms): 68 to 127 s each on 16 vCPUs (AMD EPYC, Intel Xeon).", "rev-vdW-DF2 single point on a slab in our DFT code, with a search for lower electronic states, 4 runs (112 to 123 atoms): 45 to 359 s each on 16 vCPUs (AMD EPYC, Intel Xeon).", "a search for a fragment's poses with the learned potential PET-MAD (98 atoms): 1,390 s on 16 vCPUs (AMD EPYC).", "a search for a step's saddles with the learned potential PET-MAD, 3 runs (98 to 123 atoms): 748 to 3,869 s each on 16 vCPUs (AMD EPYC, Intel Xeon).", "a search for a fragment's poses among spectators with the learned potential PET-MAD (123 atoms): 1,335 s on 16 vCPUs (Intel Xeon).", "rev-vdW-DF2 search for a saddle and its ends in our DFT code, with the learned potential PET-MAD choosing the steps, 3 runs (123 atoms): 842 to 1,365 s each on 16 vCPUs (AMD EPYC, Intel Xeon).", "r²SCAN+rVV10 single point on a slab in our DFT code, with a search for lower electronic states, 2 runs (112 to 123 atoms): 152 to 330 s each on 16 vCPUs (AMD EPYC, Intel Xeon).", "optB88-vdW single point on a slab in our DFT code, with a search for lower electronic states, 2 runs (112 to 123 atoms): 56 to 103 s each on 16 vCPUs (AMD EPYC, Intel Xeon).", "RPBE single point on a slab in our DFT code, with a search for lower electronic states, 2 runs (112 to 123 atoms): 42 to 61 s each on 16 vCPUs (AMD EPYC).", "rev-vdW-DF2 force constants of an adsorbate by finite differences in our DFT code, 2 runs (123 atoms): 499 to 1,302 s each on 16 vCPUs (AMD EPYC, Intel Xeon)."]}